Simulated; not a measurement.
{"material": "amorphous SiO₂/largely crystalline HfO₂ with an oxide layer of 50% Ba and 50% V", "family": "dipole layers between amorphous silica and largely crystalline hafnia", "design": {"dopant": "Ba", "codopant": "V", "share": 50}, "added_cations_1e14_per_cm2": {"Ba": 3.63, "V": 3.63}, "method": "Learned potentials made this structure. NEP89 quenched the two films, and PET-MAD relaxed them, and then, with every mass set to 25 u, melted the middle of the stack at 5000 K, held it at 3200 K for 4.5 ps, cooled it to 1400 K in 9 ps and then to 100 K, and relaxed it. r²SCAN at 500 eV (PAW, Γ point, dipole correction) then relaxed it for up to 12 steps, towards 0.12 eV/Å. Atoms tagged 0 stayed where the potentials put them, and those tagged 2 moved as one body. The undoped stacks' and crystalline oxides' values were calculated beforehand in the DFT code, with the same PAW files. A threshold shift is the vacuum step of a blank, which is the same stack with a layer of HfO₂, less this stack's.", "check_against_measurements": "This method missed its check: for six elements, differences between mean shifts were 0.32 V off, where 0.25 was allowed and predicting no change gives 0.44. That supports a large change's direction, and not its size. The other quantities are unchecked. No measured shift was compared for Ba. No measured shift was compared for V.", "limits": "There is no silicon channel, gate metal or fixed charge, and the layer was put at the interface by hand. The potentials have no explicit long-range electrostatics. PET-MAD's energies favour large dipoles more than r²SCAN's do, so it probably exaggerates differences between layers. The slab's free faces can set its gap. The melt's height is fixed by an assumed volume for each oxide, which the added thickness mostly repeats.", "note": "This is one small glass. Its step scatters from glass to glass by 0.6 to 1.2 V, depending on the layer, so only the mean of many is a prediction. A state's shares are as the DFT code divides it among the atoms, and another division would give other shares.", "zero_of_the_shifts": "The blank only adds HfO₂ to HfO₂, which should shift nothing, yet its vacuum step lies 0.26 ± 0.05 V from that of the stack with no layer, for an unknown cause. So the zero of these shifts is unsure by about that much, and those from the blank were mostly more negative than the measured ones.", "threshold_shift_of_all_cells_V": {"mean": -0.621, "standard_error": 0.083, "cells": 127, "mean_from_the_stack_with_no_layer": -0.362}, "r2SCAN": {"vacuum_step_hafnia_less_silica_eV": -1.532, "slab_gap_eV": 1.121, "highest_filled_state_shares": {"O": 0.94, "Si": 0.06, "Hf": 0.0, "V": 0.0, "Ba": 0.0}, "lowest_empty_state_shares": {"O": 0.27, "Si": 0.0, "Hf": 0.05, "V": 0.68, "Ba": 0.0}, "threshold_shift_V": -0.323, "largest_force_left_eV_per_angstrom": 0.43, "dopants": {"Ba": {"effective_coordination_number": 7.14, "oxygen_bond_angstrom": 2.834, "share_of_its_oxygens_on_Si": 0.58, "share_of_its_oxygens_on_Hf": 0.38}, "V": {"effective_coordination_number": 3.89, "oxygen_bond_angstrom": 1.718, "share_of_its_oxygens_on_Si": 0.24, "share_of_its_oxygens_on_Hf": 0.65}}, "Si_O_Si_bridges": 43, "oxygens_on_one_Si": 10, "O_O_bonds": 0}, "structure_from_the_learned_potentials": {"cell_angstrom": [10.5, 10.5, 30.0], "elements": "O O O O O O O O O O Si O O Si O Si O Si Si Si O O Si O Si Si O O O O O O O O O Si Si Si Si O O O O Si Si Si Si O O O O O O Si O Si Si Si O Si Si O O O Si O O O O O O O Hf O O Hf O O O Hf Hf O Hf O Hf Hf Hf Hf O Hf O O Hf O O O Hf Hf Hf O O O O O O O O O O O O Hf Hf O Hf Hf O O O Hf O O Hf O O O O O Hf O O O O O O Hf O O Hf O O O O Hf V V Ba O O V Ba V O Ba O O O O O O O O O O O Ba", "tags": "0000001010011001100101110011100000010111111100110101001010111010101111111112112222111122112121221122222111122212112212111111212121221221221122221111111111111111111111", "positions_angstrom": [[5.554, 1.892, 6.375], [6.562, 4.452, 5.867], [10.26, 9.547, 7.813], [0.335, 1.472, 8.932], [4.855, 10.169, 7.74], [3.696, 0.195, 5.399], [0.147, 6.167, 12.995], [0.95, 10.071, 5.486], [2.624, 5.51, 15.434], [6.982, 8.707, 7.841], [5.445, 3.518, 6.67], [1.336, 8.566, 12.465], [3.376, 1.375, 12.426], [2.313, 3.588, 6.303], [0.058, 5.784, 8.078], [3.251, 7.147, 9.288], [3.394, 5.818, 10.286], [0.138, 5.9, 6.464], [1.889, 1.726, 8.535], [7.97, 7.706, 13.591], [4.656, 7.613, 8.645], [3.025, 8.333, 10.502], [3.846, 6.043, 14.523], [8.731, 7.109, 9.811], [2.177, 0.62, 5.859], [10.296, 10.442, 9.141], [0.102, 2.102, 16.1], [2.159, 3.671, 11.622], [7.852, 3.645, 9.794], [8.821, 9.131, 5.782], [3.919, 3.954, 6.212], [5.776, 3.847, 8.26], [0.394, 7.495, 6.114], [2.238, 0.575, 7.468], [6.264, 9.827, 5.599], [7.237, 7.334, 10.46], [7.304, 8.705, 6.227], [3.221, 2.403, 11.234], [10.128, 6.236, 9.56], [6.981, 8.617, 14.416], [8.934, 0.089, 10.077], [6.474, 5.891, 10.161], [8.257, 6.169, 14.136], [3.391, 4.805, 11.503], [7.601, 5.665, 6.31], [6.919, 4.729, 9.064], [8.419, 0.951, 11.408], [7.387, 7.544, 12.065], [7.612, 5.646, 7.932], [2.193, 7.108, 8.167], [9.173, 5.46, 5.863], [6.892, 1.336, 11.495], [2.057, 3.175, 7.851], [10.387, 9.056, 6.27], [0.868, 9.804, 10.183], [5.102, 0.3, 6.256], [9.368, 5.229, 13.385], [5.566, 8.991, 8.606], [10.156, 4.777, 10.31], [1.445, 8.467, 10.833], [9.04, 3.786, 10.876], [7.103, 7.134, 5.773], [4.159, 7.592, 14.6], [1.957, 2.213, 5.437], [0.416, 7.695, 13.491], [1.336, 4.87, 5.953], [6.284, 8.708, 10.139], [9.464, 8.372, 13.591], [4.459, 3.546, 11.157], [0.669, 7.14, 10.396], [2.859, 1.688, 9.834], [0.588, 10.166, 15.805], [9.868, 0.607, 17.201], [1.211, 7.748, 14.906], [9.278, 4.26, 19.411], [1.37, 7.152, 23.068], [4.847, 1.614, 20.995], [1.505, 9.608, 20.459], [8.37, 5.787, 24.544], [10.12, 4.487, 24.173], [4.872, 1.903, 23.071], [4.872, 5.784, 24.54], [10.168, 5.795, 20.418], [8.596, 1.938, 20.741], [9.288, 3.571, 16.045], [1.305, 8.197, 19.015], [6.618, 9.736, 24.17], [6.623, 4.491, 24.171], [8.122, 2.179, 14.723], [6.544, 10.139, 20.429], [6.619, 8.263, 22.778], [2.411, 8.789, 17.344], [1.369, 1.901, 23.073], [3.234, 1.399, 18.908], [1.369, 8.592, 24.593], [8.368, 0.534, 24.548], [1.489, 5.599, 17.049], [10.23, 0.261, 20.424], [10.118, 9.738, 24.171], [3.121, 3.013, 22.787], [10.12, 3.013, 22.785], [8.367, 8.593, 24.59], [4.874, 3.344, 24.598], [0.133, 1.604, 18.884], [1.26, 4.465, 20.46], [0.042, 6.713, 18.656], [4.831, 6.618, 20.824], [4.867, 0.534, 24.543], [10.12, 8.263, 22.781], [3.12, 8.264, 22.781], [1.363, 7.014, 20.898], [8.37, 7.151, 23.066], [1.755, 2.837, 19.339], [1.442, 1.631, 21.022], [4.869, 7.152, 23.067], [3.121, 4.487, 24.173], [10.165, 5.229, 16.49], [1.371, 5.783, 24.542], [8.349, 6.667, 20.806], [6.553, 6.611, 19.845], [5.984, 6.031, 17.93], [8.508, 9.845, 20.638], [3.042, 5.656, 20.425], [3.685, 3.89, 19.787], [8.371, 3.344, 24.598], [8.475, 2.284, 17.722], [10.117, 5.735, 22.586], [9.928, 3.945, 14.149], [8.37, 1.901, 23.073], [5.174, 5.213, 15.136], [1.37, 3.341, 24.601], [3.113, 0.486, 22.587], [7.385, 4.349, 16.294], [3.12, 5.736, 22.587], [10.116, 0.485, 22.588], [3.223, 0.227, 20.606], [4.87, 8.592, 24.594], [6.617, 0.486, 22.587], [5.05, 2.446, 19.148], [6.601, 8.415, 19.245], [1.367, 0.533, 24.545], [6.622, 5.736, 22.583], [6.623, 3.014, 22.784], [3.119, 9.739, 24.171], [8.259, 2.925, 19.355], [7.796, 0.539, 14.502], [4.759, 9.47, 12.674], [1.763, 3.831, 17.656], [9.458, 2.302, 11.384], [1.956, 9.18, 15.718], [6.095, 3.124, 13.162], [5.851, 4.782, 16.712], [2.642, 6.527, 18.629], [0.884, 1.648, 13.624], [5.076, 3.398, 17.27], [8.447, 4.601, 12.171], [8.798, 0.318, 12.927], [6.295, 0.854, 18.894], [8.268, 10.424, 16.08], [6.142, 0.609, 14.357], [6.722, 3.672, 19.573], [3.759, 5.447, 12.955], [3.092, 10.084, 14.95], [10.335, 9.596, 18.528], [4.636, 9.44, 20.609], [5.68, 8.95, 16.593]]}, "structure_after_r2SCAN": {"cell_angstrom": [10.5, 10.5, 30.0], "elements": "O O O O O O O O O O Si O O Si O Si O Si Si Si O O Si O Si Si O O O O O O O O O Si Si Si Si O O O O Si Si Si Si O O O O O O Si O Si Si Si O Si Si O O O Si O O O O O O O Hf O O Hf O O O Hf Hf O Hf O Hf Hf Hf Hf O Hf O O Hf O O O Hf Hf Hf O O O O O O O O O O O O Hf Hf O Hf Hf O O O Hf O O Hf O O O O O Hf O O O O O O Hf O O Hf O O O O Hf V V Ba O O V Ba V O Ba O O O O O O O O O O O Ba", "tags": "0000001010011001100101110011100000010111111100110101001010111010101111111112112222111122112121221122222111122212112212111111212121221221221122221111111111111111111111", "positions_angstrom": [[5.554, 1.892, 6.375], [6.562, 4.452, 5.867], [10.26, 9.547, 7.813], [0.335, 1.472, 8.932], [4.855, 10.169, 7.74], [3.696, 0.195, 5.399], [0.047, 6.108, 12.926], [0.95, 10.071, 5.486], [2.687, 5.137, 14.975], [6.982, 8.707, 7.841], [5.445, 3.518, 6.67], [1.2, 8.531, 12.562], [3.701, 1.533, 12.323], [2.313, 3.588, 6.303], [0.058, 5.784, 8.078], [3.176, 7.345, 9.26], [3.277, 5.849, 9.994], [0.138, 5.9, 6.464], [1.889, 1.726, 8.535], [7.917, 7.542, 13.591], [4.656, 7.613, 8.645], [3.012, 8.329, 10.678], [3.813, 5.982, 14.248], [8.752, 7.088, 9.769], [2.177, 0.62, 5.859], [10.296, 10.442, 9.141], [0.262, 1.849, 15.592], [2.294, 3.72, 11.48], [7.856, 3.589, 9.686], [8.821, 9.131, 5.782], [3.919, 3.954, 6.212], [5.776, 3.847, 8.26], [0.394, 7.495, 6.114], [2.238, 0.575, 7.468], [6.264, 9.827, 5.599], [7.272, 7.319, 10.426], [7.304, 8.705, 6.227], [3.393, 2.502, 11.101], [10.153, 6.21, 9.576], [6.808, 8.36, 14.35], [8.862, 0.059, 9.926], [6.481, 5.886, 10.157], [8.178, 5.983, 14.029], [3.461, 4.894, 11.244], [7.601, 5.665, 6.31], [6.919, 4.729, 9.064], [8.37, 0.873, 11.265], [7.462, 7.537, 12.014], [7.612, 5.646, 7.932], [2.005, 7.701, 8.33], [9.173, 5.46, 5.863], [6.836, 1.222, 11.401], [2.057, 3.175, 7.851], [10.387, 9.056, 6.27], [0.793, 9.798, 10.284], [5.102, 0.3, 6.256], [9.31, 5.105, 13.239], [5.566, 8.991, 8.606], [10.154, 4.716, 10.276], [1.391, 8.432, 10.908], [9.017, 3.714, 10.789], [7.103, 7.134, 5.773], [3.761, 7.574, 14.568], [1.957, 2.213, 5.437], [0.341, 7.562, 13.592], [1.336, 4.87, 5.953], [6.302, 8.699, 10.128], [9.388, 8.235, 13.813], [4.583, 3.678, 10.914], [0.644, 7.073, 10.508], [2.889, 1.666, 9.809], [0.972, 9.87, 15.365], [10.238, 0.27, 16.683], [1.206, 7.402, 14.962], [9.543, 4.093, 18.938], [1.695, 6.953, 22.546], [5.179, 1.421, 20.457], [1.829, 9.413, 19.986], [8.694, 5.588, 24.022], [10.445, 4.288, 23.651], [5.197, 1.704, 22.55], [5.197, 5.585, 24.019], [10.493, 5.605, 19.913], [8.879, 1.752, 20.271], [9.444, 3.322, 15.701], [1.658, 8.007, 18.545], [6.943, 9.537, 23.648], [6.948, 4.292, 23.649], [8.196, 2.011, 14.431], [6.812, 10.005, 19.958], [6.943, 8.065, 22.257], [2.862, 8.794, 16.992], [1.694, 1.702, 22.551], [3.512, 1.228, 18.361], [1.694, 8.393, 24.072], [8.693, 0.335, 24.026], [1.477, 5.48, 16.535], [10.542, 0.046, 19.908], [10.443, 9.539, 23.65], [3.446, 2.814, 22.265], [10.445, 2.814, 22.263], [8.692, 8.394, 24.069], [5.198, 3.145, 24.076], [0.431, 1.345, 18.351], [1.565, 4.277, 19.971], [0.344, 6.545, 18.16], [5.109, 6.428, 20.337], [5.191, 0.335, 24.021], [10.445, 8.064, 22.259], [3.445, 8.066, 22.259], [1.693, 6.828, 20.381], [8.694, 6.952, 22.544], [2.014, 2.666, 18.793], [1.746, 1.456, 20.492], [5.194, 6.953, 22.545], [3.446, 4.288, 23.652], [10.142, 5.085, 16.073], [1.696, 5.584, 24.02], [8.712, 6.502, 20.356], [6.887, 6.406, 19.476], [6.33, 5.824, 17.594], [8.784, 9.708, 20.114], [3.339, 5.461, 19.876], [3.941, 3.686, 19.239], [8.696, 3.145, 24.076], [8.696, 2.066, 17.344], [10.442, 5.536, 22.064], [9.944, 3.758, 13.82], [8.695, 1.702, 22.551], [5.262, 5.384, 14.833], [1.694, 3.142, 24.079], [3.437, 0.287, 22.065], [7.465, 4.101, 15.777], [3.445, 5.537, 22.065], [10.44, 0.286, 22.066], [3.507, 0.069, 20.074], [5.194, 8.393, 24.072], [6.942, 0.287, 22.065], [5.31, 2.264, 18.596], [6.929, 8.21, 18.9], [1.692, 0.334, 24.024], [6.946, 5.537, 22.062], [6.948, 2.815, 22.262], [3.443, 9.54, 23.65], [8.518, 2.754, 18.915], [7.897, 0.38, 14.276], [4.944, 9.465, 12.465], [1.733, 3.685, 17.166], [9.401, 2.216, 11.284], [2.456, 8.907, 15.315], [6.01, 2.967, 13.11], [6.026, 4.72, 16.291], [2.908, 6.322, 18.07], [1.051, 1.384, 13.248], [5.185, 3.343, 16.784], [8.348, 4.526, 12.034], [8.796, 0.097, 12.688], [6.48, 0.596, 18.319], [8.491, 10.222, 15.78], [6.234, 0.431, 14.263], [6.964, 3.461, 19.119], [3.877, 5.665, 12.62], [3.4, 10.033, 14.599], [10.65, 9.322, 18.088], [4.901, 9.263, 20.036], [5.814, 9.008, 16.56]]}, "run_times": ["melt and quench of 2 cells with the learned potential PET-MAD, 64 runs (166 atoms): 2,913 to 5,235 s each on 4 vCPUs (AMD EPYC, Intel Xeon).", "r²SCAN relaxation, 128 runs (166 atoms): 122 to 1,188 s each on 16 vCPUs (AMD EPYC, Intel Xeon).", "HSE06 single point, 4 runs (166 atoms): 581 to 1,053 s each on 16 vCPUs (AMD EPYC)."]}